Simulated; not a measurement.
{"formula": "SrCuInS3", "space_group": "Cmcm", "property": "effective masses", "method": {"name": "r²SCAN without spin–orbit coupling or phonons, as the bare bands' conductivity masses, averaged over each edge's carriers at 300 K", "program": "The DFT code and BoltzTraP2 26.3.1"}, "notes": ["A carrier's mass is the harmonic mean over directions.", "The distance to the next band is the least at one k-point, among the states within 0.1 eV of the edge.", "Coordinates of k are in the reciprocal axes of the conventional cell.", "The remaining notes are on the crystal's structure and ground state.", "r²SCAN puts Cu's and Ag's filled d levels too high, so such a compound's gap is typically 0.6 to 1.1 eV too narrow, and can close."], "caution": "Some of these results are doubtful; see the notes after them.", "structure": {"cell": {"a": 3.885, "b": 12.724, "c": 10.121}, "sites": [["Sr", "4c", 0, 0.2516, 0.25], ["Cu", "4c", 0, 0.534, 0.25], ["In", "4a", 0, 0, 0], ["S", "4c", 0, 0.9277, 0.25], ["S", "8f", 0, 0.3659, 0.5573]], "relaxed_in": "r²SCAN", "starting_structure": "a calculated one from the Alexandria database"}, "values": {"electron_mass_mₑ": 0.29, "electron_masses_by_direction_mₑ": {"along a": 0.24, "along b": 0.3, "along c": 0.35}, "electron_density_of_states_mass_mₑ": 0.27, "effective_density_of_conduction_states_at_300_K_per_cm3": 3.6e+18, "conduction_bottom_at": "Γ", "distance_to_the_next_conduction_band_eV": 1.26, "hole_mass_mₑ": 2.2, "hole_masses_by_direction_mₑ": {"along a": 1.0, "along c": 3.2, "along b": 25}, "hole_density_of_states_mass_mₑ": 4.3, "effective_density_of_valence_states_at_300_K_per_cm3": 2.2e+20, "valence_top_at": "near k = (0, 0.33, 0)", "distance_to_the_next_valence_band_eV": 0.0}, "ground_state": {"method": "r²SCAN", "program": "dft", "energy_above_hull_meV_per_atom": 79, "magnetic_order": "none"}, "notes_on_the_results": {"notes": ["The valence band comes within 0.02 eV of its top at Γ too.", "The gap of these bands, 0.84 eV, is well under HSE06's with spin–orbit coupling, 1.58, so a light band's mass is probably too light."], "on_the_method": {"known_error": "These bands' gap is far from HSE06's, which our tests don't cover, and a light band's mass can then be off by a factor of two or more."}}, "run_times": {"this_property": ["r²SCAN single point with band energies (12 atoms, 96 k-points, bands at 50 k-points): 12 s on 4 vCPUs (AMD EPYC).", "r²SCAN single point with band energies, 5 runs (12 atoms, 96 k-points): from 9 s (bands at 253 k-points) to 19 s (bands at 225 k-points) on 16 vCPUs, summing to 65 s.", "BoltzTraP2, band interpolation and Boltzmann transport (12 atoms, 7 bands, 564 irreducible k-points): 20 s on 4 vCPUs (AMD EPYC).", "Together these used 19 vCPU-minutes."]}}